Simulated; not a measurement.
{"formula": "MnTiO3", "space_group": "R-3", "property": "the optical frequencies, with the atoms that move in each", "method": {"name": "lattice dynamics at Γ, starting from the crystal as relaxed in revPBE+D3", "program": "our DFT code", "run_in": "revPBE+D3", "as_run": ["Our DFT code calculated the vibrations at Γ by perturbation theory in revPBE+D3, for the relaxed crystal, in its magnetic order."], "in_general": "The harmonic frequencies at the zone centre of the primitive cell are calculated in the ground state's own method and magnetic order, for a metal or an insulator. They leave out the longitudinal shift, anharmonicity and the rest of the zone, so they can't show that a crystal is stable. Against 15 or more crystals' measurements, r²SCAN's and HSE06's highest frequency was typically 2 or 3% off, more if soft. Our DFT code gives the force constants, or VASP the forces on displaced atoms, from which our own scripts take them. The scripts impose the crystal's symmetry and the acoustic sum rule, and find the modes."}, "notes": ["Our DFT code calculated the vibrations at Γ by perturbation theory in revPBE+D3, for the relaxed crystal, in its magnetic order."], "caution": "Some of these results are doubtful; see the notes after them.", "structure": {"cell": {"a": 5.146, "c": 14.278}, "sites": [["Mn", "6c", 0, 0, 0.1374], ["Ti", "6c", 0, 0, 0.353], ["O", "18f", 0.0137, 0.3726, 0.9224]], "relaxed_in": "revPBE+D3", "starting_structure": "a measured one from the Crystallography Open Database"}, "values": {"lowest_optical_vibration_at_Γ_in_cm⁻¹": 140, "highest_vibration_at_Γ_without_the_longitudinal_shift_in_cm⁻¹": 638}, "notes_on_the_results": {"notes": ["Optical vibrations at Γ in cm⁻¹, each with the element that has the largest share of its kinetic energy: 140 (92% Mn), 169 (×2, 83% Mn), 174 (53% Mn), 195 (×2, 52% Mn), 220 (91% Ti), 243 (×2, 83% O), 271 (×2, 67% O), 310 (×2, 50% Ti), 345 (99% O), 353 (69% O), 383 (×2, 90% O), 448 (×2, 70% O), 449 (99% O), 453 (61% O), 493 (×2, 86% O), 574 (×2, 86% O), 625 (99% O), 638 (94% O). In a polar crystal these are the transverse frequencies.", "Each element's frequency in cm⁻¹, if one of its atoms moved in every primitive cell, all in step, with the other atoms held, as a root mean square over sites and directions: Mn 181, Ti 323 and O 418. The root mean square of all the frequencies at Γ, with the three acoustic ones as zero, is 364 cm⁻¹."], "on_the_method": {"caveats": ["D3's coefficients change steeply with this crystal's size, which may have given it a false cell, energy, modulus or magnetic order."]}}, "run_times": {"this_calculation": ["Our DFT code, revPBE+D3 DFPT Γ-point phonons with their ground state (10 atoms, 162 k-points, spin-polarised): 2.0 min on 16 vCPUs (AMD EPYC)."]}}